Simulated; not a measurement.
{"material": "amorphous Nb₅₇Bi₃₃Ti₁₀ oxide", "family": "optical oxide films and glasses", "design": {"base": "Nb", "second": "Ti", "second_percent": 10, "third": "Bi", "third_percent": 33, "fourth": null, "fourth_percent": 0}, "nominal_atomic_percent": {"Bi": 10.58, "Nb": 18.27, "O": 67.95, "Ti": 3.21}, "method": "One cell of this glass, which learned potentials quenched from the melt and DFT then relaxed. One cell's values scatter about the glass's. Springs kept the hot anions from pairing. So fast a quench leaves more disorder than a real glass has, and the composition may really crystallise or unmix. VASP then calculated the cells in r²SCAN+rVV10 at one k-point, without spin. A cell counts as relaxed if no force is over 0.15 eV/Å. A learned potential proposes how the ions follow a strain or a field, and directions in which it slides are pinned. That can leave one cell's modulus a fifth too high. The moduli are Voigt's averages, an upper bound. Neighbours are counted within 1.32 times the cation's usual distance to its three nearest anions, and their means are over the cations. The mean bond length averages each kind of bond's median. The formation energy is from the elements' crystals and molecules, whose runs had their own cutoff and k-meshes, with no correction. The electrons' responses are plain r²SCAN's. ε∞ and the Born charges are from our DFT code, by perturbation theory on a 3×3×3 mesh, and the ions' part of κ from its r²SCAN+rVV10 forces at one k-point. For the charges and the ions' part, our DFT code first relaxed each cell's atoms and volume again, in r²SCAN+rVV10. ε∞, the other values and any relaxed structure shown are of the cells as VASP had relaxed them. The spectrum is VASP's, of independent electrons on a 2×2×2 mesh, with the empty bands raised by HSE06's shift. Tauc's line is fitted where α is 30,000 to 200,000 per cm, and no gap is given where it ends well below the cells' lowest transitions. The index is at 633 nm, from our DFT code's ε∞, with that spectrum's dispersion.", "check_against_measurements": {"summary": "Against measurements on dense films and bulk glasses of oxides and oxynitrides, this method's mean error, and its root-mean-square error in a change, were: density 1% low and 5% (45 cases); Young's modulus 18% low and 21% (29 cases); index 1% high and 3% (34 cases); dielectric constant κ 3% low and 37% (76 cases); Tauc gap 13% low and 23% (31 cases, and 1 with no value). Over amorphous materials of all sorts, they were 1% high and 2% for 50 bond lengths, and 1% high and 13% for 53 coordination numbers. No formation energy or thermal conductivity was compared. Those cases had ε∞, the Born charges and the forces from VASP, so the index and κ with our DFT code's haven't been compared with measurements.", "properties": {"density": {"bar": "met", "least_change_taken_as_resolved": "12%"}, "Young's modulus": {"bar": "missed, with an error in a change of 21% (23% among films), against a bar of 11% and 64% for predicting no change", "least_change_taken_as_resolved": "26%"}, "refractive index": {"bar": "missed, with an error in a change of 4.1% among films, against a bar of 3.5% and 19% for predicting no change", "least_change_taken_as_resolved": "7%"}, "dielectric constant κ": {"bar": "missed, with an error in a change of 37% (45% among films), against a bar of 15% and 90% for predicting no change", "least_change_taken_as_resolved": "57%"}, "Tauc gap": {"bar": "missed, with an error in a change of 23%, against a bar of 9% and 39% for predicting no change", "least_change_taken_as_resolved": "26%"}, "mean bond length": {"bar": "missed, with an error in a change of 2.7% among films, against a bar of 2% and 22% for predicting no change", "least_change_taken_as_resolved": "4%"}, "mean coordination number": {"bar": "missed, with an error in a change of 13% (15% among films), against a bar of 10% and 69% for predicting no change", "least_change_taken_as_resolved": "17%"}}}, "atoms_in_the_cell": {"Bi": 10, "Nb": 18, "O": 68, "Ti": 4}, "density_g_per_cm3": 5.602, "youngs_modulus_gpa": null, "mean_coordination": 5.719, "mean_bond_length_angstrom": 2.074, "formation_energy_ev_per_atom": -2.545, "static_dielectric_constant": 26.861, "refractive_index": 2.249, "tauc_gap_ev": 3.547, "bulk_modulus_gpa": null, "shear_modulus_gpa": null, "electronic_dielectric_constant": 4.766, "hse06_gap_between_levels_at_gamma_ev": 3.575, "failures": [], "structure_from_the_learned_potential": {"cubic_cell_side_angstrom": 11.583, "positions_angstrom": {"Bi": [[6.283, 6.825, 2.279], [0.573, 7.825, 3.039], [1.024, 0.613, 3.324], [3.04, 11.564, 7.995], [4.933, 8.189, 10.317], [11.455, 4.798, 9.667], [8.418, 2.602, 9.404], [3.76, 9.851, 1.922], [2.615, 5.262, 3.296], [9.64, 9.086, 9.67]], "Nb": [[8.121, 5.857, 11.234], [1.382, 5.916, 6.49], [7.045, 9.681, 4.525], [5.761, 3.724, 3.902], [5.897, 0.315, 10.477], [4.554, 11.512, 4.908], [7.392, 6.223, 8.098], [1.539, 8.178, 8.69], [11.434, 0.092, 0.225], [8.392, 11.572, 1.547], [8.66, 2.053, 5.794], [8.978, 4.79, 4.25], [3.544, 3.113, 9.59], [0.343, 2.397, 7.014], [9.624, 7.356, 6.185], [1.487, 2.961, 0.637], [10.018, 10.694, 6.244], [9.788, 2.89, 1.16]], "O": [[1.015, 10.939, 1.575], [8.727, 7.77, 7.87], [9.811, 6.049, 10.531], [6.004, 10.621, 5.832], [10.316, 1.311, 6.698], [8.627, 0.185, 5.272], [7.609, 10.489, 2.91], [4.837, 4.258, 10.135], [3.965, 1.275, 6.266], [8.244, 5.825, 6.341], [5.037, 9.96, 3.63], [2.488, 7.295, 2.47], [7.23, 5.162, 3.517], [9.681, 1.207, 0.012], [9.978, 10.713, 1.526], [1.403, 1.373, 8.128], [3.708, 2.882, 0.494], [0.209, 11.137, 5.722], [9.651, 6.558, 4.358], [11.221, 3.64, 11.572], [5.36, 3.736, 5.769], [1.864, 6.286, 8.372], [3.033, 10.518, 5.952], [1.451, 9.389, 4.08], [5.057, 8.476, 0.82], [2.804, 4.933, 5.772], [5.669, 2.904, 2.11], [4.206, 1.329, 9.715], [0.706, 4.246, 7.309], [1.58, 4.591, 1.465], [1.888, 3.674, 10.339], [4.61, 0.236, 1.21], [1.843, 7.897, 6.611], [2.753, 8.422, 10.044], [6.294, 5.211, 0.548], [0.911, 6.373, 4.613], [1.453, 9.957, 7.962], [11.15, 10.415, 10.531], [9.732, 10.48, 8.024], [8.674, 9.249, 5.529], [3.415, 3.365, 7.799], [9.902, 3.565, 5.45], [3.788, 3.09, 3.96], [7.675, 4.653, 9.178], [6.384, 2.19, 11.131], [5.74, 6.623, 7.775], [6.738, 7.947, 4.253], [10.994, 6.382, 6.862], [1.113, 1.232, 11.102], [9.778, 4.193, 2.691], [7.261, 11.136, 0.116], [6.965, 0.419, 9.108], [8.607, 3.868, 0.069], [4.967, 10.271, 10.057], [7.633, 3.04, 4.492], [7.293, 7.098, 10.012], [7.752, 2.392, 7.28], [11.383, 7.995, 9.28], [8.602, 1.718, 2.262], [5.459, 1.254, 3.957], [8.268, 6.892, 1.151], [3.182, 0.187, 3.491], [1.422, 2.376, 5.553], [10.425, 3.167, 8.755], [11.478, 1.964, 1.753], [10.962, 8.877, 6.067], [4.832, 5.328, 3.25], [2.265, 1.945, 2.148]], "Ti": [[4.151, 1.613, 2.286], [5.482, 3.565, 0.274], [1.388, 9.624, 5.88], [3.641, 3.152, 5.885]]}}, "structure_relaxed_by_dft": {"cubic_cell_side_angstrom": 11.433, "positions_angstrom": {"Bi": [[6.212, 6.835, 2.276], [0.519, 7.811, 2.885], [1.011, 0.484, 3.281], [3.113, 11.391, 7.935], [4.825, 7.95, 10.086], [11.329, 4.763, 9.464], [8.309, 2.453, 9.336], [3.662, 9.628, 1.823], [2.605, 5.285, 3.238], [9.373, 8.901, 9.604]], "Nb": [[7.994, 5.809, 11.094], [1.364, 5.887, 6.404], [6.979, 9.522, 4.494], [5.694, 3.705, 3.87], [5.817, 0.255, 10.397], [4.519, 11.317, 4.811], [7.255, 6.061, 7.956], [1.466, 8.099, 8.635], [11.299, 0.081, 0.212], [8.341, 11.411, 1.56], [8.511, 2.009, 5.753], [8.876, 4.759, 4.256], [3.488, 3.105, 9.438], [0.332, 2.328, 6.988], [9.487, 7.312, 6.075], [1.445, 2.938, 0.62], [9.909, 10.597, 6.252], [9.642, 2.891, 1.206]], "O": [[1.124, 10.723, 1.457], [8.536, 7.643, 7.736], [9.674, 6.044, 10.436], [5.958, 10.486, 5.801], [10.121, 1.25, 6.718], [8.518, 0.164, 5.183], [7.569, 10.231, 2.853], [4.79, 4.262, 9.949], [3.919, 1.224, 6.176], [8.162, 5.669, 6.201], [5.009, 9.745, 3.566], [2.523, 7.411, 2.382], [7.212, 5.086, 3.372], [9.495, 1.152, 0.028], [9.989, 10.64, 1.685], [1.462, 1.377, 8.084], [3.646, 2.874, 0.404], [0.27, 11.086, 5.756], [9.559, 6.551, 4.266], [11.006, 3.586, 11.402], [5.237, 3.674, 5.674], [1.858, 6.206, 8.298], [3.038, 10.325, 5.832], [1.265, 9.416, 3.986], [5.008, 8.275, 0.723], [2.727, 4.871, 5.589], [5.574, 2.909, 2.044], [4.174, 1.309, 9.556], [0.742, 4.184, 7.233], [1.482, 4.577, 1.43], [1.827, 3.699, 10.168], [4.596, 0.252, 1.063], [1.901, 7.815, 6.563], [2.612, 8.347, 10.039], [6.11, 5.264, 0.566], [0.932, 6.411, 4.494], [1.428, 9.867, 7.891], [10.923, 10.237, 10.415], [9.479, 10.336, 7.992], [8.676, 9.144, 5.434], [3.384, 3.362, 7.655], [9.807, 3.465, 5.411], [3.699, 3.053, 3.843], [7.596, 4.565, 9.104], [6.335, 2.17, 10.956], [5.592, 6.412, 7.614], [6.728, 7.764, 4.386], [10.866, 6.293, 6.746], [1.094, 1.236, 10.895], [9.754, 4.144, 2.709], [7.192, 10.911, 0.155], [6.963, 0.385, 9.062], [8.404, 3.86, 0.169], [4.918, 10.077, 9.848], [7.532, 3.039, 4.466], [7.123, 7.027, 9.831], [7.571, 2.345, 7.229], [11.151, 7.858, 9.151], [8.456, 1.698, 2.299], [5.419, 1.233, 3.867], [8.156, 6.891, 1.134], [3.182, 0.122, 3.361], [1.442, 2.342, 5.497], [10.366, 3.038, 8.595], [11.325, 1.891, 1.711], [10.877, 8.795, 6.136], [4.812, 5.356, 3.314], [2.234, 1.896, 2.084]], "Ti": [[4.11, 1.577, 2.186], [5.429, 3.57, 0.242], [1.376, 9.524, 5.841], [3.459, 3.05, 5.741]]}}, "notes_on_the_results": {"why_null": "Values of youngs_modulus_gpa, bulk_modulus_gpa and shear_modulus_gpa that aren't known to be sound are left out."}, "run_times": ["r²SCAN response to a field in our DFT code, 8 runs (97 to 103 atoms): 33 to 40 s each on one H100.", "r²SCAN+rVV10 relaxation in our DFT code, 4 runs (97 to 103 atoms): 60 to 231 s each on 8 vCPUs (AMD EPYC, Intel Xeon).", "r²SCAN+rVV10 force constants in our DFT code, along moves proposed by the learned potential PET-MAD-S 1.6, 4 runs (97 to 103 atoms): 187 to 1,474 s each on 8 vCPUs (AMD EPYC, Intel Xeon)."]}